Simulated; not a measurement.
{"step": "MoO2(C2H5)Br* → MoO2(C2H4)Br* + H*", "face": "Mo(110)", "about": "Part of a network of reactions for the thermal atomic layer deposition of Mo on itself. The slab was cut from the crystal at rev-vdW-DF2's lattice (a = 3.149 Å), and is 6.7 Å thick, with its lowest 50% of atoms held. In rev-vdW-DF2's tests of this slab with Cl, CO and an adatom, a finer k-mesh than the energies' moved an energy of adsorption by up to 0.03 eV (1.5%), a wider cell (where the site was the same) by 0.02 eV (0.8%), and more held layers by 0.02 eV (0.9%), where the percentages are of those energies' mean size. ", "method": "Plane-wave PAW DFT in our DFT code. rev-vdW-DF2 made the structures and vibrations, from starts that learned potentials proposed, and r²SCAN+rVV10, optB88-vdW and RPBE are single points on those structures. optB88-vdW is close kin to rev-vdW-DF2, so their agreement shows little, and RPBE has no dispersion, so it binds large fragments too weakly. A star marks what is adsorbed. Each fragment is alone in its cell on a clean face, where a film that grows is crowded and rough. Energies are electronic, with no zero-point energy unless they say so. The slab is Mo64, with its lowest 32 atoms held, in a cell of 1.12 nm² by 25 Å, with a dipole correction. Its k-mesh is 2×2 shifted for structures and 3×3 for energies, which are extrapolated from a Gaussian smearing of 0.2 eV. Each energy had a search for lower electronic states. rev-vdW-DF2's also tested for a magnet, and the other methods have spin only where it found one. Wavenumbers are with the slab held still, so by the reduced mass the stretch of a bond to one of its atoms is too low, by up to about half where that atom is much the lighter. Reactants and products are each at their lowest found, and apart, from runs that aren't among those timed here. Atoms count as bonded within 1.22 times the sum of their covalent radii plus 0.1 Å, and hollows of different stacking aren't told apart.", "search": "The learned potential PET-MAD began 18 scans and 40 guesses with the bonds half made, and refined the lowest, which it also tried at 24 other places. Another learned potential climbed from 32 copies of the lowest tops. DFT tried 4 of the lowest paths, and a lower one may exist. Moves between sites and conformers are taken to be faster than the step. One calculator jumped between all these structures, which is the likely cause of any warning on its trajectory's energy.", "known_errors": ["Against 15 barriers of small molecules on Ru, Rh, Ir and NiAl, derived from measurements (three are those of functionals that match molecular beams, one of them RPBE), the mean absolute error was 0.41 eV (46% of the mean size) in rev-vdW-DF2, 0.50 (55%) in r²SCAN+rVV10, 0.35 (39%) in optB88-vdW and 0.16 (18%) in RPBE. On average rev-vdW-DF2 put the 7 from the gas 0.56 eV (77%) too low, the 5 splittings on the surface 0.29 eV (31%) too low and the 3 recombinations 0.28 eV (22%) too high. In rev-vdW-DF2, 29 differences between them of over 0.2 eV (0.87 on average) were 58% off, and 86% had the right sign. So rev-vdW-DF2 missed our pass mark (0.2 eV and 25%, with differences under 50% off and 85% right in sign). RPBE met it. Trends between faces are barely tested. No measured case had a halogen, a precursor or a large ligand, or was on Mo or a silicide.", "In all 26 whole reactions that were checked against tabulated enthalpies (of metal halides, carbonyls and RuO₄), all four methods put the way from the gaseous precursor to the film too far uphill, by a mean 1.6 to 1.9 eV a molecule (47% to 57% of the mean size). Their spread doesn't show this error, and how it's shared among the steps is unknown.", "A random 162 steps were searched again on PET-MAD alone, about three times as hard and from another seed. In rev-vdW-DF2 its top was over 0.1 eV lower (about 14% of a typical barrier) in 24, and that much higher in 11. Only 10 of the lower ones were converged saddles that lead to the products, and those were at most 0.5 eV lower.", "As a test of the program alone, VASP made r²SCAN+rVV10 single points on the same structures for 1099 steps of smaller fragments without spin. Its barriers differed from our DFT code's by a mean 0.004 eV (0.6% of their mean size), and by at most 0.03."], "outcome": "The top is a saddle that was converged on DFT's forces, with a negative curvature along its mode. DFT relaxations from its two sides gave the structures before and after it. Those could stop at 0.05 eV/Å, so either may be a shelf and no true minimum.", "top_above_the_reactants_eV": {"rev-vdW-DF2": 0.6, "r²SCAN+rVV10": 0.61, "optB88-vdW": 0.71, "RPBE": 0.87, "range": "0.27 eV, 39% of their mean size (0.11 eV without RPBE)"}, "reaction_energy_eV": {"rev-vdW-DF2": -0.63, "r²SCAN+rVV10": -0.68, "optB88-vdW": -0.51, "RPBE": -0.31, "range": "0.37 eV, 69% of their mean size (0.17 eV without RPBE)", "signs": "agree"}, "rates": {"about": "By transition-state theory, at kT/h over the highest in free energy of the top and the two sides, with no tunnelling, diffusion or count of equivalent paths. Where two fragments meet, a constant is per site, and is to be multiplied by both coverages. The adsorbate's atoms vibrate harmonically on a rigid slab, with imaginary modes and those under 50 cm⁻¹ raised to that, which understates the entropy of what is loosely bound.", "°C": [200, 300, 400], "forward": {"rev-vdW-DF2_zero_point_change_to_the_top_eV": -0.18, "rev-vdW-DF2_prefactor_over_the_top_at_300_°C_per_s": "2.9e+12", "log10_rate_constant_per_s": {"rev-vdW-DF2": [8.0, 8.8, 9.4], "r²SCAN+rVV10": [7.9, 8.7, 9.3], "optB88-vdW": [6.8, 7.8, 8.6], "RPBE": [5.1, 6.4, 7.3], "range": [2.9, 2.4, 2.1], "range_without_RPBE": [1.2, 1.0, 0.8]}}, "backward": {"rev-vdW-DF2_zero_point_change_to_the_top_eV": -0.01, "rev-vdW-DF2_prefactor_over_the_top_at_300_°C_per_s": "2.4e+13", "log10_rate_constant_per_s": {"rev-vdW-DF2": [0.4, 2.7, 4.3], "r²SCAN+rVV10": [-0.3, 2.1, 3.9], "optB88-vdW": [0.4, 2.8, 4.4], "RPBE": [0.9, 3.1, 4.7], "range": [1.2, 1.0, 0.8], "range_without_RPBE": [0.7, 0.7, 0.5]}}}, "in_rev-vdW-DF2": {"apart": {"MoO2(C2H5)Br*": "Mo to 4 Mo; Br to 3 Mo; C to 1 Mo; O to 3 Mo (×2)", "MoO2(C2H4)Br*": "Mo to 4 Mo; Br to 3 Mo; C to 3 Mo; H to 1 Mo (×2); C to 1 Mo; O to 3 Mo (×2)", "H*": "H to 3 Mo"}, "along_the_path": {"before": {"eV_against_the_top_on_the_structures_mesh": -0.14, "parting_C6–H9_Å": 1.17, "bonded": "Mo to 4 Mo; Br to 2 Mo; C to 2 Mo; H to 1 Mo (×2); C to 1 Mo; O to 3 Mo (×2)"}, "top": {"eV_against_the_top_on_the_structures_mesh": 0.0, "parting_C6–H9_Å": 1.48, "bonded": "Mo to 4 Mo; Br to 2 Mo; C to 2 Mo; H to 1 Mo (×2); C to 1 Mo; O to 3 Mo (×2)"}, "after": {"eV_against_the_top_on_the_structures_mesh": -1.03, "parting_C6–H9_Å": 2.55, "bonded": "Mo to 4 Mo; Br to 2 Mo; C to 3 Mo; C to 2 Mo; H to 3 Mo; O to 3 Mo (×2)"}}, "at_the_top": {"bonds_to_the_slab_Å": {"Mo1–Mo(s)": [2.5, 2.54, 2.77, 2.82], "Br2–Mo(s)": [2.78, 2.89], "C3–Mo(s)": [2.27, 2.62], "H4–Mo(s)": [2.17], "C6–Mo(s)": [2.32], "H9–Mo(s)": [1.84], "O10–Mo(s)": [2.09, 2.14, 2.22], "O11–Mo(s)": [2.13, 2.14, 2.15]}, "own_bonds_Å": {"Mo1–Br2": 2.68, "Mo1–C3": 2.47, "Mo1–H5": 2.0, "C3–H5": 1.16, "C3–C6": 1.48, "Mo1–O10": 2.17, "Mo1–O11": 2.12}, "bader_charge_e": -2.64, "bader_charges_e": {"Mo1": 0.79, "Br2": -0.53, "C3": -0.39, "C6": -0.16, "O10": -1.1, "O11": -1.11}, "work_function_eV": {"clean": 4.84, "with_it": 4.11}, "d_band_centre_of_the_bonded_atoms_when_clean_eV": -0.21, "largest_move_of_a_slab_atom_Å": 0.34, "wavenumbers_cm-1": "806i 48 66 113 134 153 168 214 228 264 323 335 354 370 402 444 450 482 516 766 872 970 1013 1040 1080 1146 1382 1415 1549 2319 2527 2882 2999", "structure_Å": "Mo1 0.00 0.00 1.88; Br2 0.85 -2.48 2.45; C3 -2.46 -0.12 2.07; H4 -3.19 -0.99 2.15; H5 -1.68 -0.43 2.88; C6 -3.06 1.19 2.39; H7 -2.56 1.80 3.15; H8 -4.16 1.17 2.54; H9 -3.14 2.26 1.37; O10 -0.41 2.09 1.50; O11 2.02 0.42 1.41; Mo(s) 1.71 -1.26 0.10; Mo(s) 0.80 1.38 -0.05; Mo(s) -1.06 -1.31 -0.02; Mo(s) -2.00 1.26 0.33; Mo(s) -0.14 -3.79 0.08; Mo(s) -3.73 -1.23 0.06; Mo(s) -0.22 3.81 0.11; Mo(s) 3.48 1.28 0.10"}}, "run_times": ["a search for a fragment's poses with the learned potential PET-MAD (75 atoms): 594 s on 16 vCPUs (AMD EPYC).", "a search for a step's saddles with the learned potential PET-MAD (75 atoms): 1,099 s on 16 vCPUs (Intel Xeon).", "rev-vdW-DF2 search for a saddle and its ends in our DFT code, with the learned potential PET-MAD choosing the steps, 2 runs (75 atoms): 1,339 to 1,400 s each on 16 vCPUs (AMD EPYC, Intel Xeon).", "rev-vdW-DF2 relaxation of a slab in our DFT code (64 atoms): 29 s on 16 vCPUs (AMD EPYC).", "rev-vdW-DF2 single point on a slab in our DFT code, with a search for lower electronic states, 3 runs (64 to 75 atoms): 20 to 281 s each on 16 vCPUs (AMD EPYC).", "r²SCAN+rVV10 single point on a slab in our DFT code, with a search for lower electronic states, 2 runs (64 to 75 atoms): 166 to 202 s each on 16 vCPUs (AMD EPYC).", "optB88-vdW single point on a slab in our DFT code, with a search for lower electronic states, 2 runs (64 to 75 atoms): 41 to 68 s each on 16 vCPUs (AMD EPYC).", "RPBE single point on a slab in our DFT code, with a search for lower electronic states, 2 runs (64 to 75 atoms): 45 to 90 s each on 16 vCPUs (AMD EPYC, Intel Xeon).", "searches for saddles and their ends with a learned potential, and not DFT (75 atoms): 26 s on one shared H100.", "rev-vdW-DF2 force constants of an adsorbate by finite differences in our DFT code, 2 runs (75 atoms): 491 to 1,008 s each on 16 vCPUs (AMD EPYC)."]}